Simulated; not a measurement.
{"formula": "GaAlAs2", "space_group": "P-4m2", "property": "orbital make-up of the electronic states", "method": {"name": "r²SCAN, with Löwdin's projections of the states", "program": "our DFT code", "known_error": "In our tests on 61 crystals, our DFT code and VASP agreed within 0.05 eV on a centre and 1 point on a share nine times in ten, but another choice of orbitals often changes a share by 10 to 60% of itself, and typically moves a centre by 0.1 eV, or by 0.3 for an early metal's d and 0.7 for a metal's p."}, "notes": ["Our DFT code projects the states on free atoms' orbitals, made orthogonal by Löwdin's method, and our own script averages over energy, so counts and shares are approximate.", "A shell's centre is the mean energy of the middle 80% of its filled states, over all its element's atoms, and its marks are the means around their 10% and 90% points. Its count includes its share of the bonds, so a formally empty shell has one too.", "Energies are from the valence-band top, and states are counted down to −17 eV. A shell may have gaps between its marks, so its centre is a mean and needn't be a level. Weight in a distant band can pull a mark far out, and the centre too.", "The shares of the highest filled and the lowest empty state are means over any states that are degenerate with them. Those within 0.3 eV can differ, since a flatter band nearby can outweigh that state.", "The rest of the states lies in shells that aren't named, such as most elements' outer s, or in no orbital, as between the atoms.", "The remaining notes are on the crystal's structure and ground state.", "The gap in r²SCAN is typically 20 to 30% too narrow, by our tests."], "values": {"filled_shells": {"Ga 4s": {"electrons_per_atom": 1.1, "centre_eV": -6.78, "lower_mark_eV": -11.7, "upper_mark_eV": -3.7}, "Ga 4p": {"electrons_per_atom": 1.8, "centre_eV": null, "lower_mark_eV": null, "upper_mark_eV": -1.2}, "Al 3p": {"electrons_per_atom": 1.7, "centre_eV": null, "lower_mark_eV": null, "upper_mark_eV": -1.3}, "As 4s": {"electrons_per_atom": 1.4, "centre_eV": -10.86, "lower_mark_eV": -12.0, "upper_mark_eV": -7.1}, "As 4p": {"electrons_per_atom": 3.8, "centre_eV": -2.75, "lower_mark_eV": -5.8, "upper_mark_eV": -0.9}}, "shares_within_0.3_eV_of_the_valence_band_top_percent": {"As 4p": 84, "Ga 4p": 8, "Al 3p": 5, "the rest": 2}, "shares_within_0.3_eV_of_the_conduction_band_bottom_percent": {"Ga 4s": 35, "As 4s": 22, "Al 3p": 14, "As 4p": 14, "Ga 4p": 9, "the rest": 6}, "shares_of_the_highest_filled_state_percent": {"As 4p": 88, "Ga 4p": 6, "Al 3p": 4, "the rest": 2}, "shares_of_the_lowest_empty_state_percent": {"Ga 4s": 38, "As 4s": 25, "Al 3p": 18, "As 4p": 9, "Ga 4p": 6, "the rest": 4}}, "structure": {"cell": {"a": 4.014, "c": 5.667}, "sites": [["Ga", "1a", 0, 0, 0], ["Al", "1c", 0.5, 0.5, 0.5], ["As", "2g", 0, 0.5, 0.2506]], "relaxed_in": "r²SCAN", "starting_structure": "a calculated one from the Open Quantum Materials Database"}, "ground_state": {"method": "r²SCAN", "program": "our DFT code", "energy_above_hull_meV_per_atom": 4, "magnetic_order": "none"}, "notes_on_the_results": {"notes": ["Part of Ga 4p lies far down, among the s bands, which pull its lower mark down to −11.1 eV, and can pull its centre too, which comes out at −4.27 eV, so neither is given as a value.", "Part of Al 3p lies far down, among the s bands, which pull its lower mark down to −11.2 eV, and can pull its centre too, which comes out at −4.48 eV, so neither is given as a value."]}, "run_times": {"this_property": ["Our DFT code, r²SCAN single point with density of states (4 atoms, 180 k-points, 1,960-point k-mesh for the density of states): 10 s on 4 vCPUs (AMD EPYC)."]}}